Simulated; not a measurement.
{"material": "amorphous Ti₀.₉Ca₀.₁O₁.₉ on GaN", "family": "amorphous insulators on GaN and silicon carbide", "design": {"channel": "GaN", "host": "Ti", "guest": "Ca", "share": 0.1, "nitrogen": 0}, "what": "one periodic stack of amorphous Ti₀.₉Ca₀.₁O₁.₉ and GaN(0001), with two interfaces", "formula": "Ca4Ga120Ti34H18N120O81", "method": "Quenched from the melt with the learned potential PET-MAD, and partly relaxed in r²SCAN with the channel's inner planes held. The barriers use this stack's line-up, HSE06 edges for the channel, and dielectric-dependent PBE0 edges for the vibrating glass. The channel is two mirrored halves, whose backs are capped with hydrogen and face each other across a gap.", "check_against_measurements": {"summary": "Barriers for holes were compared with 18 photoemission values from three groups, mostly of simple oxides on GaN. A change of insulator within one group's values was 0.63 eV off, against 1.03 eV for predicting no change, but among the metal oxides alone it was hardly better than predicting no change. Barriers for electrons failed the same check (1.6 eV off, no better than no change), and oxynitrides, the interface's own dipole and the other properties are unchecked.", "properties": {"barrier for holes": {"bar": "missed, with an error in a change of 0.63 eV, where 0.5 was allowed and predicting no change gives 1.03", "least_change_taken_as_resolved": "0.65 eV"}}, "failed": {"barrier for electrons": "an error in a change of 1.63 eV, against a bar of 0.50 and 1.60 for predicting no change"}}, "known_limit": "Against 12 measured cases on GaN and SiC, ten of this method's conduction edges were within about 0.8 eV, as often high as low. MgO's was about 3 eV too low, and that of an oxide of Al and Ti 1.5 eV too high. So a change in the barrier for electrons between insulators was no better than predicting none.", "caveats": ["By our own rule, a cell is partly crystallised if its cations' strongest Bragg peak is over half a perfect crystal's. Glassy ones have 0.15 to 0.4 of it, and some lie between.", "The hybrid's gaps of these glasses can miss those of real films by about 2 eV either way. Silica's is 9.9 eV against a measured 8.9 (Afanas'ev and Stesmans, 2000), and MgO's barriers on GaN are 2.3 eV for holes and 0.1 for electrons, against a measured 1.2 and 2.8 (Supardan and colleagues, 2019)."], "against_photoemission": "This very pair wasn't compared. In the check's TiO₂ on GaN, the insulator's conduction edge over the channel's valence edge is 0.53 eV above one group's measured value, and the barrier for holes is 0.34 eV above one group's measured value. This design may miss by another amount.", "quench_ps": 13.8, "partly_crystallised": false, "strongest_bragg_peak_of_the_cations": 0.24, "barriers_ev": {"electrons": 0.607, "holes": 0.806}, "r2scan_gap_at_one_k_point_ev": 2.369, "largest_force_left_ev_angstrom": 0.295, "structure_from_learned_potential": {"lattice_angstrom": [[9.567, 5.524, 0.0], [-9.567, 5.524, 0.0], [0.0, 0.0, 45.278]], "sites_fractional": [["Ga", 0.0, 0.4978, 0.6192], ["Ga", 0.1653, 0.8358, 0.6227], ["Ga", 1.0, 0.9994, 0.6181], ["Ga", 0.1702, 0.3346, 0.617], ["Ga", 0.3344, 0.6644, 0.6201], ["Ga", 0.3354, 0.1703, 0.6195], ["Ga", 0.5011, 0.4994, 0.6206], ["Ga", 0.6661, 0.8322, 0.6176], ["Ga", 0.4979, 0.9972, 0.6198], ["Ga", 0.6716, 0.334, 0.6177], ["Ga", 0.8347, 0.6654, 0.6178], ["Ga", 0.8318, 0.1631, 0.6221], ["N", 0.1673, 0.6688, 0.6074], ["N", 0.3315, 0.0001, 0.6067], ["N", 0.1675, 0.1662, 0.6049], ["N", 0.3384, 0.5021, 0.6043], ["N", 0.4978, 0.8329, 0.605], ["N", 0.5048, 0.3356, 0.6054], ["N", 0.6677, 0.6647, 0.6051], ["N", 0.8329, 0.0004, 0.6056], ["N", 0.6667, 0.1636, 0.6059], ["N", 0.8365, 0.4991, 0.6041], ["N", 0.0016, 0.8325, 0.6052], ["N", 0.9968, 0.3289, 0.6057], ["Ga", 0.167, 0.6676, 0.5632], ["Ga", 0.3327, 0.9996, 0.563], ["Ga", 0.167, 0.1666, 0.562], ["Ga", 0.3349, 0.5011, 0.5619], ["Ga", 0.4992, 0.8332, 0.5622], ["Ga", 0.5006, 0.3341, 0.5623], ["Ga", 0.6664, 0.6657, 0.5622], ["Ga", 0.8333, 0.0007, 0.5624], ["Ga", 0.667, 0.1657, 0.5626], ["Ga", 0.8339, 0.4998, 0.5616], ["Ga", 0.0009, 0.8331, 0.5623], ["Ga", 0.9987, 0.3322, 0.5625], ["N", 0.0, 0.5, 0.5482], ["N", 0.1667, 0.8333, 0.5482], ["N", 0.0, 0.0, 0.5482], ["N", 0.1667, 0.3333, 0.5482], ["N", 0.3333, 0.6667, 0.5482], ["N", 0.3333, 0.1667, 0.5482], ["N", 0.5, 0.5, 0.5482], ["N", 0.6667, 0.8333, 0.5482], ["N", 0.5, 0.0, 0.5482], ["N", 0.6667, 0.3333, 0.5482], ["N", 0.8333, 0.6667, 0.5482], ["N", 0.8333, 0.1667, 0.5482], ["Ga", 0.0, 0.5, 0.5049], ["Ga", 0.1667, 0.8333, 0.5049], ["Ga", 0.0, 0.0, 0.5049], ["Ga", 0.1667, 0.3333, 0.5049], ["Ga", 0.3333, 0.6667, 0.5049], ["Ga", 0.3333, 0.1667, 0.5049], ["Ga", 0.5, 0.5, 0.5049], ["Ga", 0.6667, 0.8333, 0.5049], ["Ga", 0.5, 0.0, 0.5049], ["Ga", 0.6667, 0.3333, 0.5049], ["Ga", 0.8333, 0.6667, 0.5049], ["Ga", 0.8333, 0.1667, 0.5049], ["N", 0.1667, 0.6667, 0.4908], ["N", 0.3333, 1.0, 0.4908], ["N", 0.1667, 0.1667, 0.4908], ["N", 0.3333, 0.5, 0.4908], ["N", 0.5, 0.8333, 0.4908], ["N", 0.5, 0.3333, 0.4908], ["N", 0.6667, 0.6667, 0.4908], ["N", 0.8333, 1.0, 0.4908], ["N", 0.6667, 0.1667, 0.4908], ["N", 0.8333, 0.5, 0.4908], ["N", 0.0, 0.8333, 0.4908], ["N", 1.0, 0.3333, 0.4908], ["Ga", 0.1667, 0.6667, 0.4476], ["Ga", 0.3333, 1.0, 0.4476], ["Ga", 0.1667, 0.1667, 0.4476], ["Ga", 0.3333, 0.5, 0.4476], ["Ga", 0.5, 0.8333, 0.4476], ["Ga", 0.5, 0.3333, 0.4476], ["Ga", 0.6667, 0.6667, 0.4476], ["Ga", 0.8333, 1.0, 0.4476], ["Ga", 0.6667, 0.1667, 0.4476], ["Ga", 0.8333, 0.5, 0.4476], ["Ga", 0.0, 0.8333, 0.4476], ["Ga", 1.0, 0.3333, 0.4476], ["N", 0.0, 0.5, 0.4335], ["N", 0.1667, 0.8333, 0.4335], ["N", 0.0, 0.0, 0.4335], ["N", 0.1667, 0.3333, 0.4335], ["N", 0.3333, 0.6667, 0.4335], ["N", 0.3333, 0.1667, 0.4335], ["N", 0.5, 0.5, 0.4335], ["N", 0.6667, 0.8333, 0.4335], ["N", 0.5, 0.0, 0.4335], ["N", 0.6667, 0.3333, 0.4335], ["N", 0.8333, 0.6667, 0.4335], ["N", 0.8333, 0.1667, 0.4335], ["Ga", 0.0, 0.5, 0.3902], ["Ga", 0.1667, 0.8333, 0.3902], ["Ga", 0.0, 0.0, 0.3902], ["Ga", 0.1667, 0.3333, 0.3902], ["Ga", 0.3333, 0.6667, 0.3902], ["Ga", 0.3333, 0.1667, 0.3902], ["Ga", 0.5, 0.5, 0.3902], ["Ga", 0.6667, 0.8333, 0.3902], ["Ga", 0.5, 0.0, 0.3902], ["Ga", 0.6667, 0.3333, 0.3902], ["Ga", 0.8333, 0.6667, 0.3902], ["Ga", 0.8333, 0.1667, 0.3902], ["N", 0.1667, 0.6667, 0.3761], ["N", 0.3333, 1.0, 0.3761], ["N", 0.1667, 0.1667, 0.3761], ["N", 0.3333, 0.5, 0.3761], ["N", 0.5, 0.8333, 0.3761], ["N", 0.5, 0.3333, 0.3761], ["N", 0.6667, 0.6667, 0.3761], ["N", 0.8333, 1.0, 0.3761], ["N", 0.6667, 0.1667, 0.3761], ["N", 0.8333, 0.5, 0.3761], ["N", 0.0, 0.8333, 0.3761], ["N", 1.0, 0.3333, 0.3761], ["H", 0.3333, 1.0, 0.3536], ["H", 0.1667, 0.1667, 0.3536], ["H", 0.3333, 0.5, 0.3536], ["H", 0.5, 0.8333, 0.3536], ["H", 0.6667, 0.6667, 0.3536], ["H", 0.6667, 0.1667, 0.3536], ["H", 0.8333, 0.5, 0.3536], ["H", 0.0, 0.8333, 0.3536], ["H", 1.0, 0.3333, 0.3536], ["Ga", 0.0026, 0.5034, 0.9991], ["Ga", 0.1688, 0.8383, 0.0008], ["Ga", 0.9992, 0.0037, 0.9994], ["Ga", 0.1656, 0.3348, 0.0009], ["Ga", 0.3322, 0.6673, 0.0004], ["Ga", 0.3331, 0.1688, 0.001], ["Ga", 0.5019, 0.5034, 0.9979], ["Ga", 0.6675, 0.8374, 0.0009], ["Ga", 0.4998, 0.999, 0.0004], ["Ga", 0.6665, 0.3354, 0.0014], ["Ga", 0.8359, 0.6713, 0.0005], ["Ga", 0.8337, 0.1678, 0.0014], ["N", 0.1674, 0.6692, 0.0144], ["N", 0.3359, 0.0026, 0.0142], ["N", 0.1655, 0.1687, 0.0144], ["N", 0.3347, 0.5013, 0.0135], ["N", 0.498, 0.8328, 0.0147], ["N", 0.5001, 0.3373, 0.0138], ["N", 0.6678, 0.669, 0.0135], ["N", 0.8331, 0.0021, 0.0151], ["N", 0.6657, 0.1664, 0.0147], ["N", 0.8354, 0.5028, 0.0137], ["N", 0.0018, 0.8392, 0.0144], ["N", 0.9986, 0.3368, 0.0145], ["Ga", 0.1668, 0.6668, 0.0573], ["Ga", 0.3339, 0.0002, 0.0574], ["Ga", 0.166, 0.1666, 0.0574], ["Ga", 0.3341, 0.5002, 0.0569], ["Ga", 0.4997, 0.8333, 0.0575], ["Ga", 0.4999, 0.3343, 0.0571], ["Ga", 0.6666, 0.6666, 0.0569], ["Ga", 0.8336, 0.0002, 0.0577], ["Ga", 0.6665, 0.1663, 0.0576], ["Ga", 0.8343, 0.5006, 0.0571], ["Ga", 0.0003, 0.8345, 0.0573], ["Ga", 0.9998, 0.3342, 0.0575], ["N", 0.0, 0.5, 0.0715], ["N", 0.1667, 0.8333, 0.0715], ["N", 0.0, 0.0, 0.0715], ["N", 0.1667, 0.3333, 0.0715], ["N", 0.3333, 0.6667, 0.0715], ["N", 0.3333, 0.1667, 0.0715], ["N", 0.5, 0.5, 0.0715], ["N", 0.6667, 0.8333, 0.0715], ["N", 0.5, 0.0, 0.0715], ["N", 0.6667, 0.3333, 0.0715], ["N", 0.8333, 0.6667, 0.0715], ["N", 0.8333, 0.1667, 0.0715], ["Ga", 0.0, 0.5, 0.1147], ["Ga", 0.1667, 0.8333, 0.1147], ["Ga", 0.0, 0.0, 0.1147], ["Ga", 0.1667, 0.3333, 0.1147], ["Ga", 0.3333, 0.6667, 0.1147], ["Ga", 0.3333, 0.1667, 0.1147], ["Ga", 0.5, 0.5, 0.1147], ["Ga", 0.6667, 0.8333, 0.1147], ["Ga", 0.5, 0.0, 0.1147], ["Ga", 0.6667, 0.3333, 0.1147], ["Ga", 0.8333, 0.6667, 0.1147], ["Ga", 0.8333, 0.1667, 0.1147], ["N", 0.1667, 0.6667, 0.1289], ["N", 0.3333, 1.0, 0.1289], ["N", 0.1667, 0.1667, 0.1289], ["N", 0.3333, 0.5, 0.1289], ["N", 0.5, 0.8333, 0.1289], ["N", 0.5, 0.3333, 0.1289], ["N", 0.6667, 0.6667, 0.1289], ["N", 0.8333, 1.0, 0.1289], ["N", 0.6667, 0.1667, 0.1289], ["N", 0.8333, 0.5, 0.1289], ["N", 0.0, 0.8333, 0.1289], ["N", 1.0, 0.3333, 0.1289], ["Ga", 0.1667, 0.6667, 0.1721], ["Ga", 0.3333, 1.0, 0.1721], ["Ga", 0.1667, 0.1667, 0.1721], ["Ga", 0.3333, 0.5, 0.1721], ["Ga", 0.5, 0.8333, 0.1721], ["Ga", 0.5, 0.3333, 0.1721], ["Ga", 0.6667, 0.6667, 0.1721], ["Ga", 0.8333, 1.0, 0.1721], ["Ga", 0.6667, 0.1667, 0.1721], ["Ga", 0.8333, 0.5, 0.1721], ["Ga", 0.0, 0.8333, 0.1721], ["Ga", 1.0, 0.3333, 0.1721], ["N", 0.0, 0.5, 0.1862], ["N", 0.1667, 0.8333, 0.1862], ["N", 0.0, 0.0, 0.1862], ["N", 0.1667, 0.3333, 0.1862], ["N", 0.3333, 0.6667, 0.1862], ["N", 0.3333, 0.1667, 0.1862], ["N", 0.5, 0.5, 0.1862], ["N", 0.6667, 0.8333, 0.1862], ["N", 0.5, 0.0, 0.1862], ["N", 0.6667, 0.3333, 0.1862], ["N", 0.8333, 0.6667, 0.1862], ["N", 0.8333, 0.1667, 0.1862], ["Ga", 0.0, 0.5, 0.2294], ["Ga", 0.1667, 0.8333, 0.2294], ["Ga", 0.0, 0.0, 0.2294], ["Ga", 0.1667, 0.3333, 0.2294], ["Ga", 0.3333, 0.6667, 0.2294], ["Ga", 0.3333, 0.1667, 0.2294], ["Ga", 0.5, 0.5, 0.2294], ["Ga", 0.6667, 0.8333, 0.2294], ["Ga", 0.5, 0.0, 0.2294], ["Ga", 0.6667, 0.3333, 0.2294], ["Ga", 0.8333, 0.6667, 0.2294], ["Ga", 0.8333, 0.1667, 0.2294], ["N", 0.1667, 0.6667, 0.2436], ["N", 0.3333, 1.0, 0.2436], ["N", 0.1667, 0.1667, 0.2436], ["N", 0.3333, 0.5, 0.2436], ["N", 0.5, 0.8333, 0.2436], ["N", 0.5, 0.3333, 0.2436], ["N", 0.6667, 0.6667, 0.2436], ["N", 0.8333, 1.0, 0.2436], ["N", 0.6667, 0.1667, 0.2436], ["N", 0.8333, 0.5, 0.2436], ["N", 0.0, 0.8333, 0.2436], ["N", 1.0, 0.3333, 0.2436], ["H", 0.3333, 1.0, 0.2661], ["H", 0.1667, 0.1667, 0.2661], ["H", 0.3333, 0.5, 0.2661], ["H", 0.5, 0.8333, 0.2661], ["H", 0.6667, 0.6667, 0.2661], ["H", 0.6667, 0.1667, 0.2661], ["H", 0.8333, 0.5, 0.2661], ["H", 0.0, 0.8333, 0.2661], ["H", 1.0, 0.3333, 0.2661], ["O", 0.467, 0.3252, 0.913], ["Ti", 0.4514, 0.3349, 0.6869], ["O", 0.1622, 0.857, 0.6644], ["Ti", 0.3134, 0.8679, 0.7778], ["O", 0.0369, 0.2701, 0.7025], ["O", 0.8481, 0.6407, 0.6577], ["O", 0.4443, 0.8037, 0.7708], ["O", 0.4703, 0.5113, 0.8705], ["O", 0.6431, 0.2932, 0.7567], ["O", 0.298, 0.0288, 0.9031], ["O", 0.3515, 0.2185, 0.6586], ["O", 0.8657, 0.6859, 0.96], ["O", 0.9518, 0.1149, 0.7427], ["O", 0.237, 0.8014, 0.8603], ["Ti", 0.3727, 0.9465, 0.8814], ["O", 0.5578, 0.7135, 0.9137], ["O", 0.709, 0.8202, 0.7583], ["Ti", 0.1499, 0.2057, 0.7276], ["O", 0.3395, 0.6567, 0.661], ["Ca", 0.3695, 0.645, 0.8752], ["O", 0.9715, 0.0185, 0.9597], ["O", 0.5077, 0.2043, 0.6999], ["O", 0.8934, 0.0616, 0.905], ["O", 0.1475, 0.5776, 0.8967], ["O", 0.6566, 0.8493, 0.9606], ["Ti", 0.9978, 0.4347, 0.8786], ["Ti", 0.4245, 0.3849, 0.8423], ["O", 0.952, 0.241, 0.7982], ["O", 0.5763, 0.4842, 0.812], ["Ti", 0.9148, 0.3797, 0.8076], ["O", 0.4969, 0.0058, 0.661], ["O", 0.6986, 0.1215, 0.7152], ["Ti", 0.6408, 0.6265, 0.7893], ["O", 0.0138, 0.2934, 0.8606], ["O", 0.6441, 0.1985, 0.9066], ["O", 0.9376, 0.7201, 0.8383], ["Ti", 0.5062, 0.6781, 0.679], ["O", 0.6636, 0.3103, 0.9612], ["O", 0.5686, 0.3279, 0.8587], ["Ti", 0.6666, 0.1682, 0.9445], ["O", 0.0002, 0.3388, 0.9156], ["O", 0.8175, 0.9282, 0.7043], ["O", 0.1577, 0.8323, 0.9601], ["O", 0.0062, 0.0173, 0.852], ["O", 0.9226, 0.4954, 0.718], ["O", 0.7039, 0.3371, 0.6591], ["Ti", 0.072, 0.1733, 0.874], ["Ti", 0.8498, 0.1033, 0.7018], ["Ca", 0.1721, 0.0993, 0.811], ["O", 0.1904, 0.5699, 0.7111], ["O", 0.9943, 0.9851, 0.6582], ["Ca", 0.3108, 0.8264, 0.6989], ["O", 0.5037, 0.5049, 0.6623], ["O", 0.4681, 0.569, 0.7671], ["O", 0.3236, 0.3379, 0.7115], ["O", 0.3383, 0.6731, 0.9585], ["O", 0.1487, 0.1886, 0.9138], ["O", 0.9335, 0.7637, 0.7099], ["Ti", 0.6199, 0.159, 0.6812], ["O", 0.3091, 0.4348, 0.8183], ["Ti", 0.2872, 0.4316, 0.7799], ["O", 0.1731, 0.7488, 0.7485], ["Ti", 0.4992, 0.5198, 0.9181], ["Ti", 0.9794, 0.1606, 0.9364], ["O", 0.7014, 0.0562, 0.7716], ["Ti", 0.7779, 0.7643, 0.7255], ["O", 0.8069, 0.145, 0.6636], ["O", 0.2446, 0.7096, 0.8044], ["O", 0.5212, 0.9956, 0.9585], ["O", 0.6981, 0.7603, 0.8178], ["O", 0.7359, 0.292, 0.8179], ["O", 0.2148, 0.2475, 0.7668], ["Ti", 0.5224, 0.743, 0.7465], ["Ti", 0.3006, 0.1705, 0.9233], ["O", 0.1355, 0.34, 0.9609], ["Ti", 0.7709, 0.4629, 0.745], ["Ti", 0.161, 0.4799, 0.9336], ["Ti", 0.8536, 0.6531, 0.8784], ["O", 0.4087, 0.9784, 0.7403], ["O", 0.8424, 0.4611, 0.8831], ["Ti", 0.1304, 0.7344, 0.8275], ["O", 0.7612, 0.6155, 0.7601], ["O", 0.0339, 0.5394, 0.9576], ["Ti", 0.016, 0.6917, 0.9426], ["O", 0.1428, 0.052, 0.7134], ["O", 0.4928, 0.0529, 0.8532], ["O", 0.9931, 0.4834, 0.661], ["O", 0.6913, 0.5506, 0.904], ["O", 0.4388, 0.8554, 0.904], ["O", 0.7997, 0.7818, 0.8732], ["O", 0.6363, 0.8037, 0.6572], ["Ti", 0.6414, 0.3593, 0.8941], ["O", 0.6053, 0.6529, 0.7128], ["O", 0.1846, 0.8944, 0.8033], ["Ti", 0.4962, 0.8058, 0.9395], ["Ti", 0.8694, 0.0714, 0.7786], ["Ti", 0.088, 0.5649, 0.7447], ["Ti", 0.5392, 0.1841, 0.8245], ["Ti", 0.8718, 0.8482, 0.8343], ["O", 0.4795, 0.782, 0.71], ["Ti", 0.1159, 0.4406, 0.681], ["O", 0.9341, 0.9691, 0.7989], ["O", 0.4761, 0.0508, 0.7923], ["O", 0.2462, 0.2429, 0.858], ["Ti", 0.5772, 0.1012, 0.7558], ["O", 0.9228, 0.4814, 0.7734], ["O", 0.9866, 0.7449, 0.9054], ["Ca", 0.8058, 0.8327, 0.9255], ["O", 0.6885, 0.4658, 0.7073], ["O", 0.4028, 0.2201, 0.8168], ["O", 0.0214, 0.5189, 0.8366], ["O", 0.8273, 0.1706, 0.9595], ["Ti", 0.8315, 0.5063, 0.6812], ["O", 0.1662, 0.4818, 0.7672], ["O", 0.3112, 0.1545, 0.9613], ["Ti", 0.0506, 0.9102, 0.6855], ["O", 0.1893, 0.3755, 0.656], ["O", 0.5121, 0.5153, 0.9574], ["O", 0.3114, 0.4859, 0.9153]]}, "structure_after_r2scan": {"lattice_angstrom": [[9.567, 5.524, 0.0], [-9.567, 5.524, 0.0], [0.0, 0.0, 45.278]], "sites_fractional": [["Ga", 0.0018, 0.4981, 0.6209], ["Ga", 0.1666, 0.8365, 0.6228], ["Ga", 0.998, 0.9994, 0.6178], ["Ga", 0.1681, 0.3323, 0.6184], ["Ga", 0.3343, 0.6638, 0.6227], ["Ga", 0.3265, 0.1622, 0.6185], ["Ga", 0.4982, 0.4977, 0.6208], ["Ga", 0.6631, 0.8303, 0.6186], ["Ga", 0.5007, 0.0082, 0.6221], ["Ga", 0.6724, 0.3346, 0.618], ["Ga", 0.8365, 0.6648, 0.6208], ["Ga", 0.8327, 0.165, 0.6195], ["N", 0.1681, 0.6683, 0.6082], ["N", 0.3321, 0.9987, 0.606], ["N", 0.1628, 0.1657, 0.6036], ["N", 0.3357, 0.5017, 0.6052], ["N", 0.4961, 0.8366, 0.6072], ["N", 0.5, 0.3311, 0.6068], ["N", 0.668, 0.6628, 0.6064], ["N", 0.8292, 0.9971, 0.6053], ["N", 0.6675, 0.1659, 0.6052], ["N", 0.8384, 0.5009, 0.6051], ["N", 0.0004, 0.8314, 0.6059], ["N", 0.9998, 0.3325, 0.6058], ["Ga", 0.1673, 0.6674, 0.5638], ["Ga", 0.3331, 0.9991, 0.5629], ["Ga", 0.1661, 0.1668, 0.5615], ["Ga", 0.334, 0.501, 0.5625], ["Ga", 0.4983, 0.8339, 0.5634], ["Ga", 0.4999, 0.3334, 0.5628], ["Ga", 0.6671, 0.6656, 0.5629], ["Ga", 0.8328, 0.9998, 0.5622], ["Ga", 0.6662, 0.1657, 0.5624], ["Ga", 0.8348, 0.5007, 0.5623], ["Ga", 0.0005, 0.8325, 0.5628], ["Ga", 0.9999, 0.3335, 0.5626], ["N", 0.0, 0.5, 0.5482], ["N", 0.1667, 0.8333, 0.5482], ["N", 0.0, 0.0, 0.5482], ["N", 0.1667, 0.3333, 0.5482], ["N", 0.3333, 0.6667, 0.5482], ["N", 0.3333, 0.1667, 0.5482], ["N", 0.5, 0.5, 0.5482], ["N", 0.6667, 0.8333, 0.5482], ["N", 0.5, 0.0, 0.5482], ["N", 0.6667, 0.3333, 0.5482], ["N", 0.8333, 0.6667, 0.5482], ["N", 0.8333, 0.1667, 0.5482], ["Ga", 0.0, 0.5, 0.5049], ["Ga", 0.1667, 0.8333, 0.5049], ["Ga", 0.0, 0.0, 0.5049], ["Ga", 0.1667, 0.3333, 0.5049], ["Ga", 0.3333, 0.6667, 0.5049], ["Ga", 0.3333, 0.1667, 0.5049], ["Ga", 0.5, 0.5, 0.5049], ["Ga", 0.6667, 0.8333, 0.5049], ["Ga", 0.5, 0.0, 0.5049], ["Ga", 0.6667, 0.3333, 0.5049], ["Ga", 0.8333, 0.6667, 0.5049], ["Ga", 0.8333, 0.1667, 0.5049], ["N", 0.1667, 0.6667, 0.4908], ["N", 0.3333, 1.0, 0.4908], ["N", 0.1667, 0.1667, 0.4908], ["N", 0.3333, 0.5, 0.4908], ["N", 0.5, 0.8333, 0.4908], ["N", 0.5, 0.3333, 0.4908], ["N", 0.6667, 0.6667, 0.4908], ["N", 0.8333, 1.0, 0.4908], ["N", 0.6667, 0.1667, 0.4908], ["N", 0.8333, 0.5, 0.4908], ["N", 0.0, 0.8333, 0.4908], ["N", 1.0, 0.3333, 0.4908], ["Ga", 0.1667, 0.6667, 0.4476], ["Ga", 0.3333, 1.0, 0.4476], ["Ga", 0.1667, 0.1667, 0.4476], ["Ga", 0.3333, 0.5, 0.4476], ["Ga", 0.5, 0.8333, 0.4476], ["Ga", 0.5, 0.3333, 0.4476], ["Ga", 0.6667, 0.6667, 0.4476], ["Ga", 0.8333, 1.0, 0.4476], ["Ga", 0.6667, 0.1667, 0.4476], ["Ga", 0.8333, 0.5, 0.4476], ["Ga", 0.0, 0.8333, 0.4476], ["Ga", 1.0, 0.3333, 0.4476], ["N", 0.0, 0.5, 0.4335], ["N", 0.1667, 0.8333, 0.4335], ["N", 0.0, 0.0, 0.4335], ["N", 0.1667, 0.3333, 0.4335], ["N", 0.3333, 0.6667, 0.4335], ["N", 0.3333, 0.1667, 0.4335], ["N", 0.5, 0.5, 0.4335], ["N", 0.6667, 0.8333, 0.4335], ["N", 0.5, 0.0, 0.4335], ["N", 0.6667, 0.3333, 0.4335], ["N", 0.8333, 0.6667, 0.4335], ["N", 0.8333, 0.1667, 0.4335], ["Ga", 0.0, 0.5, 0.3902], ["Ga", 0.1667, 0.8333, 0.3902], ["Ga", 0.0, 0.0, 0.3902], ["Ga", 0.1667, 0.3333, 0.3902], ["Ga", 0.3333, 0.6667, 0.3902], ["Ga", 0.3333, 0.1667, 0.3902], ["Ga", 0.5, 0.5, 0.3902], ["Ga", 0.6667, 0.8333, 0.3902], ["Ga", 0.5, 0.0, 0.3902], ["Ga", 0.6667, 0.3333, 0.3902], ["Ga", 0.8333, 0.6667, 0.3902], ["Ga", 0.8333, 0.1667, 0.3902], ["N", 0.1667, 0.6667, 0.3761], ["N", 0.3333, 1.0, 0.3761], ["N", 0.1667, 0.1667, 0.3761], ["N", 0.3333, 0.5, 0.3761], ["N", 0.5, 0.8333, 0.3761], ["N", 0.5, 0.3333, 0.3761], ["N", 0.6667, 0.6667, 0.3761], ["N", 0.8333, 1.0, 0.3761], ["N", 0.6667, 0.1667, 0.3761], ["N", 0.8333, 0.5, 0.3761], ["N", 0.0, 0.8333, 0.3761], ["N", 1.0, 0.3333, 0.3761], ["H", 0.3333, 1.0, 0.3536], ["H", 0.1667, 0.1667, 0.3536], ["H", 0.3333, 0.5, 0.3536], ["H", 0.5, 0.8333, 0.3536], ["H", 0.6667, 0.6667, 0.3536], ["H", 0.6667, 0.1667, 0.3536], ["H", 0.8333, 0.5, 0.3536], ["H", 0.0, 0.8333, 0.3536], ["H", 1.0, 0.3333, 0.3536], ["Ga", 0.0025, 0.5007, 0.9988], ["Ga", 0.168, 0.8355, 0.0005], ["Ga", 0.9985, 0.001, 0.9993], ["Ga", 0.1649, 0.3326, 0.9997], ["Ga", 0.3324, 0.6658, 0.9998], ["Ga", 0.3318, 0.1658, 0.9991], ["Ga", 0.5011, 0.5007, 0.9973], ["Ga", 0.6669, 0.8356, 0.0005], ["Ga", 0.5002, 0.9973, 0.9997], ["Ga", 0.666, 0.3329, 0.0008], ["Ga", 0.8358, 0.6685, 0.0004], ["Ga", 0.834, 0.1667, 0.0007], ["N", 0.1673, 0.6669, 0.0141], ["N", 0.3358, 0.001, 0.0136], ["N", 0.1659, 0.167, 0.0137], ["N", 0.334, 0.4993, 0.0129], ["N", 0.4979, 0.8314, 0.0144], ["N", 0.4988, 0.334, 0.0131], ["N", 0.6673, 0.6668, 0.0131], ["N", 0.8329, 0.0008, 0.0147], ["N", 0.6659, 0.1646, 0.0144], ["N", 0.8351, 0.5, 0.0135], ["N", 0.0016, 0.837, 0.0143], ["N", 0.999, 0.3349, 0.0141], ["Ga", 0.1668, 0.6665, 0.0571], ["Ga", 0.334, 0.0004, 0.057], ["Ga", 0.1664, 0.1666, 0.0569], ["Ga", 0.3338, 0.4999, 0.0566], ["Ga", 0.4995, 0.8332, 0.0573], ["Ga", 0.4994, 0.3337, 0.0567], ["Ga", 0.6664, 0.6663, 0.0567], ["Ga", 0.8335, 0.0001, 0.0574], ["Ga", 0.6665, 0.166, 0.0573], ["Ga", 0.8341, 0.5, 0.057], ["Ga", 0.0003, 0.8343, 0.0572], ["Ga", 0.9999, 0.3339, 0.0572], ["N", 0.0, 0.5, 0.0715], ["N", 0.1667, 0.8333, 0.0715], ["N", 0.0, 0.0, 0.0715], ["N", 0.1667, 0.3333, 0.0715], ["N", 0.3333, 0.6667, 0.0715], ["N", 0.3333, 0.1667, 0.0715], ["N", 0.5, 0.5, 0.0715], ["N", 0.6667, 0.8333, 0.0715], ["N", 0.5, 0.0, 0.0715], ["N", 0.6667, 0.3333, 0.0715], ["N", 0.8333, 0.6667, 0.0715], ["N", 0.8333, 0.1667, 0.0715], ["Ga", 0.0, 0.5, 0.1147], ["Ga", 0.1667, 0.8333, 0.1147], ["Ga", 0.0, 0.0, 0.1147], ["Ga", 0.1667, 0.3333, 0.1147], ["Ga", 0.3333, 0.6667, 0.1147], ["Ga", 0.3333, 0.1667, 0.1147], ["Ga", 0.5, 0.5, 0.1147], ["Ga", 0.6667, 0.8333, 0.1147], ["Ga", 0.5, 0.0, 0.1147], ["Ga", 0.6667, 0.3333, 0.1147], ["Ga", 0.8333, 0.6667, 0.1147], ["Ga", 0.8333, 0.1667, 0.1147], ["N", 0.1667, 0.6667, 0.1289], ["N", 0.3333, 1.0, 0.1289], ["N", 0.1667, 0.1667, 0.1289], ["N", 0.3333, 0.5, 0.1289], ["N", 0.5, 0.8333, 0.1289], ["N", 0.5, 0.3333, 0.1289], ["N", 0.6667, 0.6667, 0.1289], ["N", 0.8333, 1.0, 0.1289], ["N", 0.6667, 0.1667, 0.1289], ["N", 0.8333, 0.5, 0.1289], ["N", 0.0, 0.8333, 0.1289], ["N", 1.0, 0.3333, 0.1289], ["Ga", 0.1667, 0.6667, 0.1721], ["Ga", 0.3333, 1.0, 0.1721], ["Ga", 0.1667, 0.1667, 0.1721], ["Ga", 0.3333, 0.5, 0.1721], ["Ga", 0.5, 0.8333, 0.1721], ["Ga", 0.5, 0.3333, 0.1721], ["Ga", 0.6667, 0.6667, 0.1721], ["Ga", 0.8333, 1.0, 0.1721], ["Ga", 0.6667, 0.1667, 0.1721], ["Ga", 0.8333, 0.5, 0.1721], ["Ga", 0.0, 0.8333, 0.1721], ["Ga", 1.0, 0.3333, 0.1721], ["N", 0.0, 0.5, 0.1862], ["N", 0.1667, 0.8333, 0.1862], ["N", 0.0, 0.0, 0.1862], ["N", 0.1667, 0.3333, 0.1862], ["N", 0.3333, 0.6667, 0.1862], ["N", 0.3333, 0.1667, 0.1862], ["N", 0.5, 0.5, 0.1862], ["N", 0.6667, 0.8333, 0.1862], ["N", 0.5, 0.0, 0.1862], ["N", 0.6667, 0.3333, 0.1862], ["N", 0.8333, 0.6667, 0.1862], ["N", 0.8333, 0.1667, 0.1862], ["Ga", 0.0, 0.5, 0.2294], ["Ga", 0.1667, 0.8333, 0.2294], ["Ga", 0.0, 0.0, 0.2294], ["Ga", 0.1667, 0.3333, 0.2294], ["Ga", 0.3333, 0.6667, 0.2294], ["Ga", 0.3333, 0.1667, 0.2294], ["Ga", 0.5, 0.5, 0.2294], ["Ga", 0.6667, 0.8333, 0.2294], ["Ga", 0.5, 0.0, 0.2294], ["Ga", 0.6667, 0.3333, 0.2294], ["Ga", 0.8333, 0.6667, 0.2294], ["Ga", 0.8333, 0.1667, 0.2294], ["N", 0.1667, 0.6667, 0.2436], ["N", 0.3333, 1.0, 0.2436], ["N", 0.1667, 0.1667, 0.2436], ["N", 0.3333, 0.5, 0.2436], ["N", 0.5, 0.8333, 0.2436], ["N", 0.5, 0.3333, 0.2436], ["N", 0.6667, 0.6667, 0.2436], ["N", 0.8333, 1.0, 0.2436], ["N", 0.6667, 0.1667, 0.2436], ["N", 0.8333, 0.5, 0.2436], ["N", 0.0, 0.8333, 0.2436], ["N", 1.0, 0.3333, 0.2436], ["H", 0.3333, 1.0, 0.2661], ["H", 0.1667, 0.1667, 0.2661], ["H", 0.3333, 0.5, 0.2661], ["H", 0.5, 0.8333, 0.2661], ["H", 0.6667, 0.6667, 0.2661], ["H", 0.6667, 0.1667, 0.2661], ["H", 0.8333, 0.5, 0.2661], ["H", 0.0, 0.8333, 0.2661], ["H", 1.0, 0.3333, 0.2661], ["O", 0.4555, 0.3116, 0.9102], ["Ti", 0.3362, 0.3043, 0.6829], ["O", 0.1739, 0.8681, 0.6639], ["Ti", 0.3004, 0.8675, 0.7745], ["O", 0.0161, 0.2965, 0.7084], ["O", 0.8557, 0.6367, 0.6608], ["O", 0.4221, 0.7983, 0.776], ["O", 0.4686, 0.5038, 0.8696], ["O", 0.643, 0.2861, 0.7614], ["O", 0.2883, 0.0109, 0.8988], ["O", 0.2735, 0.1522, 0.6571], ["O", 0.8646, 0.6765, 0.96], ["O", 0.9787, 0.1045, 0.7471], ["O", 0.258, 0.7783, 0.8533], ["Ti", 0.3677, 0.9291, 0.8782], ["O", 0.5553, 0.7044, 0.9132], ["O", 0.7365, 0.8169, 0.7578], ["Ti", 0.1524, 0.2608, 0.7346], ["O", 0.3257, 0.6372, 0.6639], ["Ca", 0.3581, 0.6301, 0.872], ["O", 0.97, 0.0087, 0.9593], ["O", 0.4597, 0.2557, 0.6979], ["O", 0.8805, 0.049, 0.9054], ["O", 0.1389, 0.5703, 0.8969], ["O", 0.6539, 0.8417, 0.9601], ["Ti", 0.9898, 0.4286, 0.8766], ["Ti", 0.4063, 0.3847, 0.84], ["O", 0.9114, 0.187, 0.7977], ["O", 0.5125, 0.4611, 0.8025], ["Ti", 0.9115, 0.3439, 0.811], ["O", 0.5045, 0.06, 0.6621], ["O", 0.6903, 0.1605, 0.713], ["Ti", 0.6428, 0.6209, 0.7849], ["O", 0.972, 0.2741, 0.8552], ["O", 0.6448, 0.1959, 0.9058], ["O", 0.9454, 0.7142, 0.8395], ["Ti", 0.5147, 0.6606, 0.6829], ["O", 0.6627, 0.3048, 0.9607], ["O", 0.5827, 0.3424, 0.8557], ["Ti", 0.6673, 0.1645, 0.9436], ["O", 0.0103, 0.3227, 0.911], ["O", 0.7919, 0.9613, 0.7043], ["O", 0.1556, 0.8221, 0.9599], ["O", 0.9945, 0.0121, 0.8519], ["O", 0.9529, 0.5387, 0.7229], ["O", 0.712, 0.3454, 0.6584], ["Ti", 0.049, 0.1692, 0.8724], ["Ti", 0.838, 0.1403, 0.698], ["Ca", 0.165, 0.0954, 0.8097], ["O", 0.1962, 0.5871, 0.7138], ["O", 0.9868, 0.9849, 0.658], ["Ca", 0.3114, 0.8173, 0.6986], ["O", 0.4734, 0.4826, 0.6623], ["O", 0.4891, 0.6106, 0.7636], ["O", 0.2902, 0.411, 0.7099], ["O", 0.34, 0.6704, 0.958], ["O", 0.1409, 0.1697, 0.911], ["O", 0.9881, 0.8606, 0.7103], ["Ti", 0.591, 0.2148, 0.6863], ["O", 0.3045, 0.4723, 0.8211], ["Ti", 0.3252, 0.4591, 0.7821], ["O", 0.1816, 0.7711, 0.7439], ["Ti", 0.4951, 0.5112, 0.9173], ["Ti", 0.9779, 0.149, 0.9358], ["O", 0.6767, 0.0041, 0.762], ["Ti", 0.8109, 0.8207, 0.7191], ["O", 0.8266, 0.157, 0.6601], ["O", 0.1734, 0.6665, 0.7919], ["O", 0.5228, 0.9927, 0.958], ["O", 0.6984, 0.7351, 0.8169], ["O", 0.7358, 0.2799, 0.8193], ["O", 0.2522, 0.2733, 0.7695], ["Ti", 0.5492, 0.8017, 0.7512], ["Ti", 0.2922, 0.1522, 0.9208], ["O", 0.1314, 0.3302, 0.9597], ["Ti", 0.7882, 0.4511, 0.7486], ["Ti", 0.1567, 0.4694, 0.9315], ["Ti", 0.8517, 0.643, 0.8792], ["O", 0.415, 0.99, 0.7383], ["O", 0.8407, 0.4561, 0.8839], ["Ti", 0.1203, 0.7174, 0.8247], ["O", 0.7692, 0.5879, 0.7657], ["O", 0.0301, 0.5276, 0.9571], ["Ti", 0.0139, 0.6817, 0.9425], ["O", 0.1841, 0.1495, 0.7086], ["O", 0.499, 0.0522, 0.8536], ["O", 0.0087, 0.4844, 0.6633], ["O", 0.6872, 0.5408, 0.9045], ["O", 0.4357, 0.8477, 0.9024], ["O", 0.7962, 0.7697, 0.8729], ["O", 0.6181, 0.7857, 0.6576], ["Ti", 0.6326, 0.3507, 0.8925], ["O", 0.6634, 0.6672, 0.705], ["O", 0.1904, 0.8922, 0.8046], ["Ti", 0.4955, 0.7998, 0.9384], ["Ti", 0.8579, 0.0285, 0.7761], ["Ti", 0.1049, 0.5761, 0.7496], ["Ti", 0.535, 0.1803, 0.8251], ["Ti", 0.8706, 0.8349, 0.8344], ["O", 0.488, 0.7717, 0.7138], ["Ti", 0.1495, 0.4564, 0.6846], ["O", 0.9344, 0.9445, 0.7989], ["O", 0.477, 0.0528, 0.7924], ["O", 0.2197, 0.2565, 0.8546], ["Ti", 0.5769, 0.1009, 0.7568], ["O", 0.9293, 0.4431, 0.7748], ["O", 0.9845, 0.7391, 0.9056], ["Ca", 0.803, 0.8228, 0.9254], ["O", 0.7126, 0.4188, 0.7095], ["O", 0.3872, 0.2068, 0.823], ["O", 0.0216, 0.5114, 0.8375], ["O", 0.8293, 0.1683, 0.9588], ["Ti", 0.8577, 0.5069, 0.6831], ["O", 0.1795, 0.4547, 0.7617], ["O", 0.3079, 0.1437, 0.9592], ["Ti", 0.1092, 0.9811, 0.6815], ["O", 0.184, 0.3427, 0.6586], ["O", 0.5073, 0.5043, 0.9567], ["O", 0.3084, 0.4787, 0.9142]]}, "definitions": "The barrier for holes is the channel's valence edge less the insulator's, and that for electrons is the insulator's conduction edge less the channel's. By our own rule, the glass's valence edge passes over one filled level for every 20 anions, which in oxides usually puts it 0.2 to 0.7 eV under the highest, and with nitrogen can put it further. Its conduction edge passes over up to as many empty levels that are spread over fewer than ten atoms.", "run_times": ["r²SCAN and HSE06 on the channel's crystal (4 atoms): 11 s on 16 vCPUs (Intel Xeon).", "melt, quench and vibrations of the glass with PET-MAD, 6 runs (107 atoms): 1,808 to 2,379 s each on 4 vCPUs (AMD EPYC).", "r²SCAN relaxation of the glass in the DFT code, 6 runs (107 atoms): 238 to 727 s each on 16 vCPUs (Intel Xeon).", "levels of the glass in the DFT code, once with HSE06 and twice with dielectric-dependent PBE0, 6 runs (107 atoms): 481 to 1,075 s each on 16 vCPUs (Intel Xeon).", "melt and quench of the insulator on the channel with PET-MAD, 10 runs (287 atoms): 1,204 to 1,695 s each on 16 vCPUs (AMD EPYC).", "r²SCAN relaxation of the stack in the DFT code, 10 runs (377 atoms): 394 to 1,107 s each on 16 vCPUs (Intel Xeon)."]}